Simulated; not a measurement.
{"formula": "MgPtAsO6", "space_group": "P-31c", "property": "magnetic ground state among collinear orders", "method": {"name": "r²SCAN", "program": "dft", "known_error": "On oxides and halides that come out as metals without a U in our tests, it told rightly whether a magnet has a net moment or is an antiferromagnet in 25 of 44, and gave moments to 32 of 38 that have no magnetic order. Its competing phases and elements may have used one too. Put on one zero, their energies agreed within 0.13 meV per atom in nine of ten, but about one magnetic run in fifty ended in another state."}, "notes": ["The moments are spins alone, and a site's is that within a sphere whose radius is about 0.4 of its atom's shortest bond.", "The values with spin–orbit coupling rest on a further run, with no atom moved and the spins started along c. All the others leave it out.", "Without a U, r²SCAN can turn an insulating oxide or halide with moments into a metal.", "r²SCAN can give a metal moments that are too large, or that the real one lacks, and can choose the wrong order."], "caution": "Some of these results are doubtful; see the notes after them.", "structure": {"cell": {"a": 4.978, "c": 8.8}, "sites": [["Mg", "2b", 0, 0, 0], ["Pt", "2c", "1/3", "2/3", 0.25], ["As", "2d", "2/3", "1/3", 0.25], ["O", "12i", 0.0207, 0.3625, 0.635]], "relaxed_in": "r²SCAN", "starting_structure": "a calculated one from the Alexandria database"}, "values": {"magnetic_order": "ferromagnetic", "kind_of_order_is_decided_in_this_method": true, "net_moment_μB_per_formula_unit": 1.0, "magnetisation_T": 0.12, "site_moments_μB": {"Pt": 0.22, "O": 0.11}, "spin_polarisation_at_fermi_level_percent": -95, "whole_band_gap_of_the_insulating_spin_eV": 3.12, "with_spin_orbit": {"sizes_of_spin_moments_μB": {"Pt": 0.18}, "net_spin_moment_μB_per_formula_unit": 0.85}, "without_it_on_the_same_k_points": {"sizes_of_spin_moments_μB": {"Pt": 0.22}, "net_spin_moment_μB_per_formula_unit": 1.0}, "list_of_orders": [{"order": "parallel spins", "energy_meV_per_magnetic_atom": 0}, {"order": "spins opposed in half of the Pt–Pt pairs at 5.26 Å", "energy_meV_per_magnetic_atom": 11.7}, {"order": "spins opposed in all of the Pt–Pt pairs at 5.26 Å", "energy_meV_per_magnetic_atom": 24}, {"order": "no moments", "energy_meV_per_magnetic_atom": 32}]}, "ground_state": {"method": "r²SCAN", "program": "dft", "energy_above_hull_meV_per_atom": 63}, "notes_on_the_results": {"notes": ["By their coarse meshes of k-points, the list's energies can be several meV off.", "The polarisation is averaged over about 0.1 eV, and is negative since it favours the minority spin.", "This is the lowest state found from nine collinear starts. The list's distances and energies, per Pt, are from rougher runs with fewer k-points, on the structure relaxed from parallel spins. With the two compared states relaxed and with the full k-points, the best other state lies 14.1 meV per Pt higher.", "The Pt ions lie on a symmetry axis and, by a rough count from the net moment, may have their d level partly filled. Uniform strains that split it led to no clearly lower state, but no run started from a Jahn–Teller distortion that alternates from ion to ion. So r²SCAN could have missed a gap that needs such a distortion, or an order of the orbitals or charges.", "It is a half-metal, with its gap in the majority spin. The polarisation's average reaches an edge of that gap, so the polarisation isn't a half-metal's 100% in the other spin, and the crystal may only be near one.", "Spin–orbit coupling takes the ground state's density of states at the Fermi level from 0.36 to 0.48 per eV per atom."]}}